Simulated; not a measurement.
{"formula": "K2TlTiBr6", "space_group": "P-1", "property": "orbital make-up of the electronic states", "method": {"name": "r²SCAN+U+rVV10 (U = 1.4 eV on Ti), with Löwdin's projections of the states", "program": "our DFT code", "known_error": "In our tests on eleven compounds of Cr to Ni, VASP's U, which acts on other orbitals than our DFT code's, gave the d states 1 to 9 points more of the valence edge, in one made the lowest empty state another band's, and moved the d states' centre up by up to 0.4 eV and the anion's p down by up to 0.6 in the five where those were compared, while another choice of orbitals often changes a share by 10 to 60% of itself."}, "notes": ["Our DFT code projects the states on free atoms' orbitals, made orthogonal by Löwdin's method, and our own script averages over energy, so counts and shares are approximate.", "A shell's centre is the mean energy of the middle 80% of its filled states, over all its element's atoms, and its marks are the means around their 10% and 90% points. Its count includes its share of the bonds, so a formally empty shell has one too.", "Energies are from the valence-band top, and states are counted down to −17 eV. A shell may have gaps between its marks, so its centre is a mean and needn't be a level. Weight in a distant band can pull a mark far out, and the centre too.", "The U lowers the filled states of the shell that it acts on and raises the empty ones, so these figures depend on its size.", "The shares of the highest filled and the lowest empty state are means over any states that are degenerate with them. Those within 0.3 eV can differ, since a flatter band nearby can outweigh that state.", "The rest of the states lies in shells that aren't named, such as most elements' outer s, or in no orbital, as between the atoms. Most metals' empty p shells aren't projected on, so their neighbours' counts and shares take in part of that weight.", "These states are calculated without spin–orbit coupling, which would split Br 4p and Tl 6p.", "The remaining notes are on the crystal's structure and ground state.", "In our tests on five chlorides and bromides, the gap in r²SCAN with a U was up to 1.5 eV too narrow.", "r²SCAN+U+rVV10 can choose the wrong magnetic order, or give one to a crystal that really has none.", "A U can give moments to a compound with one d electron that really has none, as it does the metal SrVO₃, and VO₂, whose ions really pair.", "With a U, an order of the d orbitals can distort a crystal far more than it really does."], "caution": "The crystal's structure or ground state is in some doubt; see the notes after the results.", "structure": {"cell": {"a": 7.445, "b": 7.66, "c": 7.671, "alpha": 64.61, "beta": 64.69, "gamma": 64.33}, "sites": [["K", "2i", 0.2675, 0.2749, 0.2605], ["Tl", "1a", 0, 0, 0], ["Ti", "1h", 0.5, 0.5, 0.5], ["Br", "2i", 0.1726, 0.6928, 0.376], ["Br", "2i", 0.2899, 0.6234, 0.8228], ["Br", "2i", 0.3839, 0.1752, 0.6933]], "relaxed_in": "r²SCAN+U+rVV10 (U = 1.4 eV on Ti)", "starting_structure": "a calculated one from the Alexandria database"}, "values": {"filled_shells": {"K 3p": {"electrons_per_atom": 6.0, "centre_eV": -13.1, "lower_mark_eV": -13.2, "upper_mark_eV": -13.0}, "Tl 6s": {"electrons_per_atom": 1.9, "centre_eV": -3.99, "lower_mark_eV": -5.4, "upper_mark_eV": -0.8}, "Tl 6p": {"electrons_per_atom": 0.9, "centre_eV": null, "lower_mark_eV": null, "upper_mark_eV": -1.7}, "Ti 3d": {"electrons_per_atom": 2.4, "centre_eV": -2.09, "lower_mark_eV": null, "upper_mark_eV": -0.1}, "Br 4p": {"electrons_per_atom": 5.5, "centre_eV": -2.3, "lower_mark_eV": -3.6, "upper_mark_eV": -1.3}}, "shares_within_0.3_eV_of_the_valence_band_top_percent": {"Ti 3d": 72, "Br 4p": 25, "Tl 6p": 1, "the rest": 2}, "shares_within_0.3_eV_of_the_conduction_band_bottom_percent": {"Ti 3d": 86, "Br 4p": 10, "Tl 6p": 2, "the rest": 2}, "shares_of_the_highest_filled_state_percent": {"Ti 3d": 70, "Br 4p": 29, "the rest": 1}, "shares_of_the_lowest_empty_state_percent": {"Ti 3d": 84, "Tl 6p": 7, "Br 4p": 7, "the rest": 2}, "other_spins_edge_below_the_valence_band_top_eV": 0.68, "other_spins_edge_above_the_conduction_band_bottom_eV": 0.66, "top_and_bottom_have_opposite_spins": false}, "ground_state": {"method": "r²SCAN+U+rVV10", "program": "our DFT code", "energy_above_hull_meV_per_atom": 29, "magnetic_order": "ferromagnetic", "kind_of_order_is_decided_in_this_method": false}, "notes_on_the_results": {"notes": ["Part of Tl 6p lies far down, among the s bands, which pull its lower mark down to −14.6 eV, and can pull its centre too, which comes out at −5.11 eV, so neither is given as a value.", "Part of Ti 3d lies far down, among the s bands, which pull its lower mark down to −5.4 eV, so that isn't given as a value.", "The highest energy at which K 3p holds most of the states is −13.02 eV, and the next band begins 2.45 eV above that.", "The remaining notes are on the crystal's structure and ground state.", "The crystal's relaxation moved far from the starting structure.", "The crystal's relaxation began in space group R3 with 10 atoms in the primitive cell, and didn't keep that symmetry.", "The magnetic order is undecided, since the lowest states are too close to rank with confidence. The spins lie 7.4 Å or more apart and hardly couple, so they would be paramagnetic at all but the lowest temperatures.", "The gap depends on the order: in r²SCAN+U+rVV10 and on the same k-points, another state, with opposed spins and no net moment, has a gap that is 0.16 eV wider.", "The electrons with a U may settle in several states, and this is the lowest that a search found in this cell."]}, "run_times": {"this_property": ["Our DFT code, r²SCAN+U+rVV10 single point with density of states (10 atoms, 4×4×4 k-mesh, 9×9×9 k-mesh for the density of states, spin-polarised): 1.8 min on 16 vCPUs (Intel Xeon)."]}}